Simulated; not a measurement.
{"formula": "TlScPuBr6", "space_group": "P-31c", "property": "Bader charges", "method": {"name": "r²SCAN+U (U = 1 eV on Pu), with Bader's analysis of the density", "program": "our DFT code", "known_error": "In our tests on over 100 crystals, our DFT code's and VASP's mean charges of an element differed by 0.01 e in the median, and by about 0.3 e at most, in perchlorates, where our DFT code's match a calculation with all the electrons."}, "notes": ["A Bader charge is not an oxidation state: in a salt it's usually smaller, and in an alloy it also counts how the atoms share the space.", "Our own script averages the atoms' charges, and gives any maximum of the density on a bond between two like atoms of a non-metal or metalloid to those atoms.", "The values leave out spin–orbit coupling.", "The remaining notes are on the crystal's structure and ground state.", "With spin–orbit coupling a gap in r²SCAN+U is usually too narrow, so it needn't be nearer the real one than the gap without.", "r²SCAN+U can choose the wrong magnetic order, or give one to a crystal that really has none."], "caution": "The crystal's structure or ground state is in some doubt; see the notes after the results.", "structure": {"cell": {"a": 7.386, "c": 13.996}, "sites": [["Tl", "2b", 0, 0, 0], ["Sc", "2c", "1/3", "2/3", 0.25], ["Pu", "2d", "2/3", "1/3", 0.25], ["Br", "12i", 0.0313, 0.3812, 0.1372]], "relaxed_in": "r²SCAN+U (U = 1 eV on Pu)", "starting_structure": "a calculated one from the Alexandria database"}, "values": {"mean_charges_e": {"Tl": 0.74, "Sc": 1.87, "Pu": 1.63, "Br": -0.71}, "mean_basin_volumes_Å3": {"Tl": 34.5, "Sc": 10.9, "Pu": 24.5, "Br": 41.5}}, "ground_state": {"method": "r²SCAN+U", "program": "our DFT code", "energy_above_hull_meV_per_atom": 38, "magnetic_order": "ferromagnetic", "kind_of_order_is_decided_in_this_method": false}, "notes_on_the_results": {"notes": ["The basins leave out 3% of the cell, where the density is under 0.001 electrons per bohr³.", "The remaining notes are on the crystal's structure and ground state.", "The ground state's moments on plutonium are the spins alone, without the orbital moments that spin–orbit coupling brings. The real moments on plutonium, and their order, may be quite different, or they may vanish.", "The magnetic order is undecided, since the lowest states are too close to rank with confidence.", "An order of the f orbitals strains the crystal by up to 0.5% and shifts atoms by up to 0.02 Å, which is averaged out in the structure that is given."]}, "run_times": {"this_property": ["Our DFT code, r²SCAN+U single point with Bader charges (18 atoms, 60 k-points, spin-polarised): 2.1 min on 16 vCPUs (Intel Xeon)."]}}